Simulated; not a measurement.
{"title": "Si₂H₆(g) → Si₂H₅* + H*, at two neighbouring rebonded atoms at a step's foot (bare Si and bare Ge) on otherwise H-covered Si(001)-2×1 with rebonded SB steps", "sort": "dissociative adsorption", "process": "epitaxy on Si from the vapour, or its doping, pretreatment or contamination", "equation": "Si₂H₆(g) → Si₂H₅* + H*", "surface": "H-covered Si(001)-2×1 with rebonded SB steps: a strip of the top layer, three dimers long, that repeats every eight surface spacings. The steps cross its dimer rows, and the lower terrace's first atoms are bonded to their edges. Each dangling bond bears H, except at the reacting site. The site is two neighbouring rebonded atoms at a step's foot (Si and Ge), which are bare. What it costs to uncover a site isn't counted. In the equation, * marks a group on the surface.", "molecules": ["disilane"], "series": [{"series": "dissociative adsorption, as the face changes (reaction: Si₂H₆(g) → Si₂H₅* + H*; crystal: Si; cover of the other sites: H; site's atoms: Si and Ge)", "what_changes": "the face", "here": "(001)-2×1 with rebonded SB steps, at two neighbouring rebonded atoms at a step's foot (bare Si and bare Ge)"}, {"series": "dissociative adsorption, as the site's atoms change (reaction: Si₂H₆(g) → Si₂H₅* + H*; crystal: Si; face: (001)-2×1 with rebonded SB steps; cover of the other sites: H; site: two neighbouring rebonded atoms at a step's foot)", "what_changes": "the site's atoms", "here": "at two neighbouring rebonded atoms at a step's foot (bare Si and bare Ge)"}, {"series": "dissociative adsorption, as the reaction changes (crystal: Si; face: (001)-2×1 with rebonded SB steps; cover of the other sites: H; at two neighbouring rebonded atoms at a step's foot (bare Si and bare Ge))", "what_changes": "the reaction", "here": "Si₂H₆(g) → Si₂H₅* + H*"}], "method": {"slab": "The slab has 7 atomic layers, and was built at the bulk's r²SCAN+rVV10 lattice constants. Its lowest two layers are held, as is the underside's ending of H. The top's reconstruction and cover were chosen, and weren't tested against others. For this record DFT relaxed all but the 128 held atoms of the slab's 294 (GeSi₂₀₃H₉₀), in a periodic cell of 15.37 by 30.75 Å at 90° (4.73 nm²) that is 25 Å high.", "dft": "Plane-wave PAW DFT in our DFT code, with a cutoff of 510 eV (around which the plane waves fade out), the single k-point (0.25, 0.25), Gaussian smearing of 0.02 eV and a dipole correction. Each gas is one molecule in a box, at the same cutoff. Structures were converged on r²SCAN+rVV10's own forces, to 0.03 eV/Å unless a doubt says otherwise, by our optimiser, in which a learned potential only chooses the next point. Each energy is then a single point with a search for lower electronic states, magnetic ones included. The values in HSE06-D3(BJ), rev-vdW-DF2 and RPBE are such single points on r²SCAN+rVV10's structures, and not those methods' own minima or saddles. RPBE has no dispersion term, so can put a state that dispersion binds, as it does a large adsorbed molecule, far too high.", "search": "Paths were searched with the potential PET-MAD (PET-MAD-S 1.6, learned from r²SCAN without spin), with D3(BJ) added. From 2 choices of reacting atoms it relaxed 108 poses with the bonds half made, tried to climb from 18 of them to saddles, and drove the bonds from 10 other starts, and found 8 paths, repeats included. The choices were of these sorts: Si₂H₅ goes to the Si atom and H to the Ge atom; Si₂H₅ goes to the Ge atom and H to the Si atom. 2 of the lowest paths were then tried in DFT. The record gives one that runs downhill from the gas if there is one, and otherwise the lowest, preferring those without side reactions. Each saddle has a negative curvature in DFT, and was followed down on both sides. A lower path, or another reaction altogether, may exist. Any barrier between the gas and the path's start wasn't searched for in DFT.", "zero_point_terms": "They are harmonic, from the vibrations of 15 atoms at and around the reacting bonds, with all the others held. Each is for r²SCAN+rVV10's own states, and needn't suit a method whose value is between others."}, "known_errors": ["This sort of step missed our check against measurements. Against 3 measured activation energies of hydrides' and HCl's sticking on Si(001) and Ge(001), with zero-point terms added and the lowest of our mechanisms for each, r²SCAN+rVV10 was off by 0.33 eV on average (98% of their mean size), and too low in each. On the same structures the error was 0.26 eV (77%) in HSE06-D3(BJ), 0.21 eV (62%) in rev-vdW-DF2, 0.19 eV (57%) in RPBE. An apparent activation energy of sticking is only a rough measure of the saddle's energy from the gas.", "In 94 random steps of this kind, a second search with two to four times the tries found a path more than 0.1 eV lower, or one with no barrier, in 6, where barriers averaged 1.0 eV. Six slower ones hadn't ended, and neither search can find a mechanism that wasn't among its routes.", "On our structures, mostly of non-metals, VASP's single points repeated 133 of r²SCAN+rVV10's barriers to 0.008 eV on average (1% of their mean size), and 159 reaction energies to 0.012 eV (1%). A finer k-mesh moved such values by under 0.01 eV on average (under 1%), and by 0.17 eV at most.", "Energies are electronic ones, extrapolated to no smearing, with no zero-point, thermal or entropy terms and no spin–orbit coupling. They hold for this slab and coverage, and the slab's size wasn't varied for this case."], "reacting_bonds": {"site_and_mechanism": "Si₂H₅ goes to the Ge atom and H to the Si atom", "bonds_to_form": ["Si296–Ge24", "H297–Si23"], "bonds_to_break": ["Si296–H297"]}, "outcome": "One saddle was found on the path.", "values": [{"quantity": "barrier", "definition": "The energy of the saddle less that of the path's start.", "eV": {"r²SCAN+rVV10": 0.08, "HSE06-D3(BJ)": 0.14, "rev-vdW-DF2": 0.1, "RPBE": -0.04}, "agreement": "The slab's 3 methods with dispersion span 0.06 eV. RPBE, without dispersion, has the opposite sign to r²SCAN+rVV10.", "zero_point_term_to_add_eV": {"r²SCAN+rVV10": -0.03}}, {"quantity": "saddle's energy from the gas", "definition": "The energy of the saddle less that of the reactants apart. It's negative where the saddle lies below the gas's level.", "eV": {"r²SCAN+rVV10": -0.44, "HSE06-D3(BJ)": -0.59, "rev-vdW-DF2": -0.61, "RPBE": -0.03}, "agreement": "The slab's 3 methods with dispersion agree on the sign, and span 0.17 eV, or 39% of r²SCAN+rVV10's value.", "zero_point_term_to_add_eV": {"r²SCAN+rVV10": -0.01}}, {"quantity": "reverse barrier", "definition": "The energy of the saddle less that of the path's end.", "eV": {"r²SCAN+rVV10": 2.0, "HSE06-D3(BJ)": 2.05, "rev-vdW-DF2": 1.76, "RPBE": 1.68}, "agreement": "The slab's 3 methods with dispersion span 0.29 eV, or 14% of r²SCAN+rVV10's value.", "zero_point_term_to_add_eV": {"r²SCAN+rVV10": -0.06}}, {"quantity": "largest rise", "definition": "Each method's own largest rise from one state to a later one, between the reactants and the products, among the states that it calculated. In r²SCAN+rVV10 it's from the path's start to the saddle.", "eV": {"r²SCAN+rVV10": 0.08, "HSE06-D3(BJ)": 0.14, "rev-vdW-DF2": 0.1, "RPBE": 0.01}, "agreement": "The slab's 3 methods with dispersion span 0.06 eV.", "zero_point_term_to_add_eV": {"r²SCAN+rVV10": -0.03}}, {"quantity": "adsorption energy", "definition": "The energy of the path's start less that of the reactants apart. It's negative where the gas binds, before it reacts. Only places near the reacting sites were searched.", "eV": {"r²SCAN+rVV10": -0.53, "HSE06-D3(BJ)": -0.73, "rev-vdW-DF2": -0.71, "RPBE": 0.01}, "agreement": "The slab's 3 methods with dispersion agree on the sign, and span 0.20 eV, or 38% of r²SCAN+rVV10's value.", "zero_point_term_to_add_eV": {"r²SCAN+rVV10": 0.02}}, {"quantity": "reaction energy", "definition": "The energy of the path's end less that of the reactants apart. It's negative where the step releases energy. The product is the minimum in which this path ends, and may not be the lowest.", "eV": {"r²SCAN+rVV10": -2.44, "HSE06-D3(BJ)": -2.64, "rev-vdW-DF2": -2.37, "RPBE": -1.71}, "agreement": "The slab's 3 methods with dispersion agree on the sign, and span 0.27 eV, or 11% of r²SCAN+rVV10's value. RPBE, without dispersion, has the same sign as r²SCAN+rVV10.", "zero_point_term_to_add_eV": {"r²SCAN+rVV10": 0.04}}], "rate_constants": {"about": "log₁₀ of rates in s⁻¹ over one saddle at one site, by harmonic transition-state theory. Each takes its method's energies, and r²SCAN+rVV10's quantum vibrations of the atoms that the zero-point terms cover, with those under 50 cm⁻¹ raised to that. The spread is that of the methods with dispersion. It isn't the whole error, since tunnelling, other paths, anharmonic motion and the other atoms' entropy are left out. None is given where a barrier is too low for the theory, or from a molecule that the method binds by under 3kT. They haven't been checked against measurements, and aren't rates of growth or etching.", "tables": [{"of": "From the gas over the saddle. It's for a free site and an ideal gas at 1 Torr, and holds while adsorbed molecules mostly desorb again. None is given where they would mostly fill the site.", "rates": [{"celsius": 400, "log10_per_second": {"r²SCAN+rVV10": 4.7, "HSE06-D3(BJ)": null, "rev-vdW-DF2": null, "RPBE": 1.6}}, {"celsius": 600, "log10_per_second": {"r²SCAN+rVV10": 4.1, "HSE06-D3(BJ)": null, "rev-vdW-DF2": null, "RPBE": 1.7}}, {"celsius": 800, "log10_per_second": {"r²SCAN+rVV10": 3.8, "HSE06-D3(BJ)": 4.5, "rev-vdW-DF2": 4.6, "RPBE": 1.8}, "spread_in_decades": 0.8}, {"celsius": 1000, "log10_per_second": {"r²SCAN+rVV10": 3.6, "HSE06-D3(BJ)": 4.1, "rev-vdW-DF2": 4.2, "RPBE": 1.9}, "spread_in_decades": 0.6}]}, {"of": "From the path's start over the saddle. The molecule can desorb instead, so this doesn't rank gases by how readily they react.", "rates": [{"celsius": 400, "log10_per_second": {"r²SCAN+rVV10": 11.8, "HSE06-D3(BJ)": 11.3, "rev-vdW-DF2": 11.6, "RPBE": null}, "spread_in_decades": 0.5}, {"celsius": 600, "log10_per_second": {"r²SCAN+rVV10": 11.9, "HSE06-D3(BJ)": 11.5, "rev-vdW-DF2": 11.8, "RPBE": null}, "spread_in_decades": 0.4}, {"celsius": 800, "log10_per_second": {"r²SCAN+rVV10": 11.9, "HSE06-D3(BJ)": 11.7, "rev-vdW-DF2": 11.8, "RPBE": null}, "spread_in_decades": 0.2}, {"celsius": 1000, "log10_per_second": {"r²SCAN+rVV10": 12.0, "HSE06-D3(BJ)": 11.7, "rev-vdW-DF2": 11.9, "RPBE": null}, "spread_in_decades": 0.3}]}, {"of": "Backwards from the path's end over the saddle.", "rates": [{"celsius": 400, "log10_per_second": {"r²SCAN+rVV10": -1.8, "HSE06-D3(BJ)": -2.3, "rev-vdW-DF2": 0.0, "RPBE": 0.5}, "spread_in_decades": 2.3}, {"celsius": 600, "log10_per_second": {"r²SCAN+rVV10": 1.5, "HSE06-D3(BJ)": 1.2, "rev-vdW-DF2": 2.9, "RPBE": 3.3}, "spread_in_decades": 1.7}, {"celsius": 800, "log10_per_second": {"r²SCAN+rVV10": 3.6, "HSE06-D3(BJ)": 3.4, "rev-vdW-DF2": 4.8, "RPBE": 5.1}, "spread_in_decades": 1.4}, {"celsius": 1000, "log10_per_second": {"r²SCAN+rVV10": 5.1, "HSE06-D3(BJ)": 4.9, "rev-vdW-DF2": 6.0, "RPBE": 6.3}, "spread_in_decades": 1.1}]}]}, "notes": ["HSE06-D3(BJ)'s values are less sure, since the program warned of the saddle (dispersion reference change)."], "states": {"about": "All of these are r²SCAN+rVV10's, unless a key names another method. An atom's number is its place in the cell, and a bonded neighbour is any atom within about 1.3 times the sum of the covalent radii, which at a saddle can be a mere contact. Energies count from the surface before the step, with any arriving gas far away. An imaginary wavenumber is from DFT's curvature along a direction that the optimiser's model gave, so its size is a lower limit. Stiff vibrations are the harmonic ones above 1300 cm⁻¹, of the atoms around the reacting bonds alone. Bader's charges are left out where their basins were doubtful, and on a slab with covalent bonds between like atoms, where their signs can mislead. Löwdin's are on another scale, and are too positive by the electrons that their orbitals miss, as their mean shows. Atoms' moments are Hirshfeld's. A slab's gap and edges are those of the whole thin slab at its k-points, surface states and underside included, so they aren't the material's own. Those points omit Γ, so they can overstate even the slab's gap, and serve only to compare states. Where a molecule has no bound empty level, its LUMO is a state of its box. The dipole is the whole cell's, and is positive where its positive end is on top.", "in_order": [{"state": "the surface before the step", "is": "a minimum", "bonded_neighbours_Å": {"Si23": "Si55 2.37, Si54 2.38, Si27 2.51", "Ge24": "Si55 2.44, Si56 2.44, Si28 2.58"}, "loewdin_charges_e": {"Si23": 0.04, "Ge24": -0.03, "mean of all atoms": 0.04}, "moments_muB": {"cell": 0.0, "Si23": -0.58, "Ge24": 0.53}, "gap_eV": {"r²SCAN+rVV10": 1.03, "HSE06-D3(BJ)": 1.36}, "band_edges_from_the_vacuum_eV": {"r²SCAN+rVV10": {"highest_filled": -5.07, "lowest_empty": -4.04}, "HSE06-D3(BJ)": {"highest_filled": -5.24, "lowest_empty": -3.88}}, "dipole_e_Å": 0.46}, {"state": "the arriving gas", "is": "a molecule of Si₂H₆", "lengths_Å": {"Si296–H297": 1.48}, "stiff_vibrations_per_cm": [2209, 2214, 2215, 2216, 2224, 2225], "bonded_neighbours_Å": {"Si296": "H299 1.48, H298 1.48, H297 1.48, Si295 2.34", "H297": "Si296 1.48"}, "loewdin_charges_e": {"Si296": 0.4, "H297": -0.07, "mean of all atoms": 0.05}, "homo_lumo_gap_eV": {"r²SCAN+rVV10": 7.19, "HSE06-D3(BJ)": 7.45}}, {"state": "the path's start", "is": "a minimum", "energy_eV": -0.53, "lengths_Å": {"Si296–Ge24": 3.7, "H297–Si23": 1.75, "Si296–H297": 1.57}, "stiff_vibrations_per_cm": [1808, 2192, 2210, 2219, 2248, 2252], "bonded_neighbours_Å": {"Si23": "H297 1.75, Si55 2.36, Si54 2.38, Si27 2.49", "Ge24": "Si55 2.49, Si56 2.51, Si28 2.66", "Si296": "H299 1.48, H298 1.49, H297 1.57, Si295 2.34", "H297": "Si296 1.57, Si23 1.75"}, "loewdin_charges_e": {"Si23": 0.24, "Ge24": -0.24, "Si296": 0.51, "H297": -0.09, "mean of all atoms": 0.04}, "gap_eV": {"r²SCAN+rVV10": 1.11, "HSE06-D3(BJ)": 1.48}, "dipole_e_Å": 0.8}, {"state": "the saddle", "is": "a saddle", "energy_eV": -0.44, "lengths_Å": {"Si296–Ge24": 3.17, "H297–Si23": 1.74, "Si296–H297": 1.64}, "angles_deg": {"H297–Si296–Ge24": 72, "Si296–H297–Si23": 158}, "imaginary_wavenumber_per_cm": 48, "stiff_vibrations_per_cm": [1488, 2155, 2172, 2209, 2216, 2225], "bonded_neighbours_Å": {"Si23": "H297 1.74, Si55 2.35, Si54 2.40, Si27 2.49", "Ge24": "Si55 2.44, Si56 2.51, Si28 2.62", "Si296": "H299 1.48, H298 1.49, H297 1.64, Si295 2.33", "H297": "Si296 1.64, Si23 1.74"}, "loewdin_charges_e": {"Si23": 0.22, "Ge24": -0.17, "Si296": 0.42, "H297": -0.1, "mean of all atoms": 0.04}, "gap_eV": {"r²SCAN+rVV10": 1.22, "HSE06-D3(BJ)": 1.55}, "dipole_e_Å": 0.57}, {"state": "the path's end", "is": "a minimum", "energy_eV": -2.44, "lengths_Å": {"Si296–Ge24": 2.39, "H297–Si23": 1.49, "Si296–H297": 3.75}, "stiff_vibrations_per_cm": [2157, 2181, 2193, 2196, 2206, 2223], "bonded_neighbours_Å": {"Si23": "H297 1.49, Si55 2.38, Si54 2.39, Si27 2.51", "Ge24": "Si296 2.39, Si55 2.43, Si56 2.44, Si28 2.56", "Si296": "H299 1.49, H298 1.49, Si295 2.34, Ge24 2.39", "H297": "Si23 1.49"}, "loewdin_charges_e": {"Si23": 0.17, "Ge24": -0.07, "Si296": 0.28, "H297": -0.05, "mean of all atoms": 0.04}, "gap_eV": {"r²SCAN+rVV10": 1.42, "HSE06-D3(BJ)": 1.86}, "dipole_e_Å": 0.5}]}, "structures": {"about": "Positions in Å of the reacting groups and the atoms that hold them, with the vacuum along +z. The slab is periodic in its plane, so two bonded atoms may be printed a cell apart. The minima and saddles are r²SCAN+rVV10's.", "the path's start": "Si23 7.76 10.71 13.43; Ge24 11.51 10.50 14.14; Si27 7.76 13.20 13.53; Si28 11.47 13.11 13.62; Si54 5.72 9.85 12.54; Si55 9.74 9.83 12.51; Si56 13.39 9.88 12.60; Si295 9.84 8.13 16.30; Si296 8.58 10.10 16.37; H297 7.72 10.08 15.05; H298 7.46 10.12 17.34; H299 9.27 11.40 16.37; H300 9.14 7.12 17.14; H301 9.86 7.65 14.89; H302 11.20 8.38 16.82", "the saddle": "Si23 7.80 10.70 13.51; Ge24 11.41 10.56 14.00; Si27 7.77 13.19 13.53; Si28 11.46 13.14 13.59; Si54 5.75 9.85 12.60; Si55 9.69 9.83 12.42; Si56 13.39 9.87 12.62; Si295 10.94 8.82 17.01; Si296 9.37 10.43 16.43; H297 8.52 10.26 15.04; H298 8.12 10.30 17.23; H299 9.80 11.85 16.53; H300 10.70 8.19 18.34; H301 10.91 7.75 15.98; H302 12.27 9.49 16.99", "the path's end": "Si23 7.71 10.63 13.73; Ge24 11.50 10.61 13.80; Si27 7.75 13.13 13.57; Si28 11.47 13.16 13.58; Si54 5.76 9.88 12.56; Si55 9.59 9.85 12.51; Si56 13.47 9.87 12.55; Si295 13.18 8.22 16.40; Si296 11.34 9.60 15.96; H297 7.73 10.14 15.14; H298 10.11 8.76 15.96; H299 11.18 10.62 17.03; H300 12.80 7.08 17.27; H301 13.70 7.68 15.11; H302 14.27 8.98 17.06"}, "run_times": ["relaxations with the learned potential PET-MAD and D3(BJ) (294 atoms): 78 s on 8 vCPUs (Intel Xeon).", "r²SCAN+rVV10 relaxation in our DFT code, with the learned potential PET-MAD choosing the steps, 10 runs (294 to 302 atoms): 326 to 1,650 s each on 16 vCPUs (AMD EPYC, Intel Xeon).", "a run of our DFT code that needed more memory, 15 runs (294 to 302 atoms): 164 to 676 s each on 16 vCPUs (AMD EPYC, Intel Xeon).", "r²SCAN+rVV10 single point in our DFT code, with a search for lower electronic states, 13 runs (294 to 302 atoms): 243 to 1,033 s each on 32 vCPUs (AMD EPYC, Intel Xeon).", "search for the step's paths with the learned potential PET-MAD and D3(BJ) (302 atoms): 9,049 s on 16 vCPUs (AMD EPYC).", "r²SCAN+rVV10 relaxation of a molecule in our DFT code, with the learned potential PET-MAD choosing the steps (8 atoms): 16 s on 8 vCPUs (AMD EPYC).", "r²SCAN+rVV10 single point of a molecule in our DFT code, with a search for lower electronic states (8 atoms): 25 s on 8 vCPUs (AMD EPYC).", "r²SCAN+rVV10 search for saddles and their ends in our DFT code, with the learned potential PET-MAD choosing the steps (302 atoms): 6,961 s on 16 vCPUs (AMD EPYC).", "rev-vdW-DF2 single point of a molecule in our DFT code, with a search for lower electronic states (8 atoms): 11 s on 8 vCPUs (AMD EPYC).", "RPBE single point of a molecule in our DFT code, with a search for lower electronic states (8 atoms): 6 s on 8 vCPUs (AMD EPYC).", "HSE06-D3(BJ) single point of a molecule in our DFT code, with a search for lower electronic states (8 atoms): 13 s on 8 vCPUs (AMD EPYC).", "rev-vdW-DF2 single point in our DFT code, with a search for lower electronic states (294 atoms): 429 s on 32 vCPUs (Intel Xeon).", "RPBE single point in our DFT code, with a search for lower electronic states (294 atoms): 931 s on 16 vCPUs (AMD EPYC).", "HSE06-D3(BJ) single point in our DFT code, with a search for lower electronic states (294 atoms): 44 s on one H200.", "rev-vdW-DF2 single points on 3 structures in our DFT code, with a search for lower electronic states (302 atoms): 483 s on 32 vCPUs (AMD EPYC).", "RPBE single points on 3 structures in our DFT code, with a search for lower electronic states (302 atoms): 883 s on 16 vCPUs (AMD EPYC).", "HSE06-D3(BJ) single points on 3 structures in our DFT code, with a search for lower electronic states (302 atoms): 142 s on one H200.", "r²SCAN+rVV10 force constants by finite differences in our DFT code, 4 runs (294 to 302 atoms): 3,927 to 7,371 s each on 16 vCPUs (AMD EPYC).", "r²SCAN+rVV10 force constants by finite differences in our DFT code (8 atoms): 80 s on 8 vCPUs (AMD EPYC)."]}